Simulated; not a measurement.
{"formula": "Mn2Co2NiIrAl2", "space_group": "P-4m2", "property": "Mössbauer parameters", "of": {"nucleus": "193Ir"}, "method": {"name": "r²SCAN", "program": "dft", "known_error": "These runs use the DFT code's usual PAW data, as the ground state did."}, "notes": ["The hyperfine field rests on the calculated magnetic order, leaves out its orbital and dipolar parts, which can be as large, and isn't given as a value. It has hardly been tested at this nucleus, and may be several times off.", "Spin–orbit coupling is left out, which can move the gradients at and beside Ir. In our tests it moved some heavy elements' by next to nothing, and Bi's in Bi₂Se₃ by over half.", "The gradients are those of the magnetic state, whose order, uneven filling of the orbitals or slight distortion can give a site a gradient or an asymmetry that the structure's symmetry forbids.", "The remaining notes are on the crystal's structure and ground state.", "r²SCAN puts the magnetic metals Cr, Fe and Co too low in energy beside many of their compounds, so one that has been made can seem unstable, most of all where that element is among its competing phases.", "r²SCAN can give a metal moments that are too large, or that the real one lacks, and can choose the wrong order."], "caution": "Some of these results are doubtful; see the notes after them.", "values": {"sites": {"Ir": {"isomer_shift_mm_per_s": 0.57, "quadrupole_splitting_mm_per_s": 0.01, "contact_hyperfine_field_T": null}}}, "structure": {"cell": {"a": 4.111, "c": 5.798}, "sites": [["Mn", "2g", 0, 0.5, 0.2415], ["Co", "1a", 0, 0, 0], ["Co", "1c", 0.5, 0.5, 0.5], ["Ni", "1b", 0.5, 0.5, 0], ["Ir", "1d", 0, 0, 0.5], ["Al", "2g", 0, 0.5, 0.7551]], "relaxed_in": "r²SCAN", "starting_structure": "a calculated one from the Open Quantum Materials Database"}, "ground_state": {"method": "r²SCAN", "program": "dft", "energy_above_hull_meV_per_atom": 17, "magnetic_order": "ferromagnetic"}, "notes_on_the_results": {"notes": ["The parameters are for atoms at rest. Velocities are for the γ ray of 73 keV. The splitting has the sign of eQVzz, for the ground level's tabulated quadrupole moment Q of +751 mb (Stone, IAEA, INDC(NDS)-0833, 2021).", "At Ir, a coarser mesh of k-points changes the quadrupole splitting by 0.01 mm/s.", "So its gradient, in 10²¹ V/m², isn't given as a value: Vzz = +0.065 along c and η = 0.", "At Ir the calculation gives a contact hyperfine field of −131.0 T, counted as positive along the crystal's net spin moment.", "By Löwdin's projections in the DFT code, Ir's d orbitals hold 8.18 electrons, and dxy + dx²−y² − (dxz + dyz)/2 − dz² is +0.03, with z along the axis of Vzz. These counts move charge from anions to cations, so they compare only between sites with like neighbours, and to about 0.03 electron. A positive imbalance makes Vzz more positive, but uneven p orbitals, which aren't counted, often outweigh it.", "The isomer shift is against Ir metal, from the density at the nucleus by a straight line that is fitted to the measured shifts of 7 sites. So few sites make the known error itself unsure, and five of them are complex ions, which we calculated in salts of our own choice."]}, "run_times": {"this_property": ["r²SCAN single point with electric field gradients (8 atoms, 3,920 k-points, spin-polarised): 1.9 min on 16 vCPUs (Intel Xeon).", "r²SCAN single point with electric field gradients on a coarser k-mesh as a check (8 atoms, 1,936 k-points, spin-polarised): 2.0 min on 4 vCPUs (Intel Xeon).", "r²SCAN single point (8 atoms, 864 k-points, spin-polarised): 96 s on 4 vCPUs (AMD EPYC).", "Together these used 46 vCPU-minutes."]}}